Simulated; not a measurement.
{"material": "amorphous Al₅₃Si₄₇ oxide", "nominal_atomic_percent": {"Al": 19.38, "O": 63.44, "Si": 17.18}, "how_its_cells_were_made": "The learned potential PET-MAD-S 1.6 cooled 6 melts of about 101 atoms (starting temperature 3800 to 4300 K) at 85 to 94 K/ps, with its pressure corrected to DFT's, to 45% of their starting temperature, and then to 300 K in a few ps. VASP, in r²SCAN+rVV10 without spin, then relaxed each glass's atoms and volume at 0 K. Springs kept the hot anions from pairing. So fast a quench leaves more disorder than a real glass has, and the composition may really crystallise or unmix.", "cell": "Number 6 of 6. One cell's values scatter about the glass's.", "atoms_in_the_cell": {"Al": 20, "O": 64, "Si": 17}, "structure": {"method": "A learned potential's quench, last relaxed in r²SCAN+rVV10 by our DFT code.", "cubic_cell_side_angstrom": 10.937, "positions_angstrom": {"Al": [[6.66, 5.04, 9.67], [8.37, 6.43, 8.05], [5.64, 10.18, 6.33], [0.16, 6.06, 2.59], [10.11, 3.24, 3.23], [7.25, 8.21, 10.31], [7.97, 5.46, 1.79], [3.93, 7.75, 4.57], [1.17, 8.81, 2.25], [2.46, 5.41, 4.83], [4.97, 1.47, 1.45], [9.03, 8.99, 3.66], [4.79, 2.48, 9.38], [1.62, 1.83, 9.67], [9.55, 1.01, 10.08], [5.42, 5.46, 4.04], [2.81, 3.01, 0.9], [5.53, 8.26, 8.32], [2.71, 0.72, 3.12], [0.17, 0.15, 7.54]], "O": [[6.85, 0.34, 5.9], [9.94, 7.04, 7.96], [6.71, 10.49, 3.45], [9.86, 3.49, 7.49], [6.19, 3.99, 4.35], [5.87, 1.2, 8.95], [10.25, 0.25, 0.53], [8.28, 4.89, 8.88], [10.18, 1.09, 6.43], [10.38, 9.63, 8.09], [6.41, 8.08, 0.83], [6.2, 2.4, 2.23], [4.31, 2.49, 0.11], [6.23, 9.43, 9.46], [7.9, 7.99, 4.53], [10.85, 4.8, 9.49], [7.17, 5.28, 0.32], [7.67, 6.28, 6.51], [1.49, 1.72, 0.52], [4.13, 6.8, 0.97], [0.09, 4.41, 2.38], [0.89, 6.19, 4.37], [2.02, 6.11, 10.46], [1.86, 10.75, 7.26], [8.09, 0.12, 9.9], [8.73, 9.03, 1.97], [4.44, 10.19, 7.58], [10.74, 1.74, 2.65], [4.11, 7.33, 8.24], [5.79, 0.23, 0.48], [3.37, 2.06, 2.28], [6.32, 6.11, 2.6], [8.91, 7.94, 10.47], [2.11, 1.26, 4.61], [5.4, 4.07, 9.06], [9.23, 2.73, 10.05], [0.17, 8.58, 0.86], [1.44, 10.64, 2.23], [8.35, 3.99, 2.77], [0.26, 8.31, 6.03], [3.75, 6.04, 3.8], [2.27, 8.5, 3.99], [1.27, 2.65, 6.74], [0.16, 1.12, 9.06], [2.92, 3.82, 5.16], [10.8, 8.32, 3.52], [9.48, 6.56, 1.8], [4.93, 8.31, 2.92], [6.43, 8.61, 6.79], [2.16, 5.4, 8.0], [2.12, 3.52, 9.91], [1.53, 7.91, 8.18], [6.8, 6.98, 9.02], [3.19, 1.32, 8.98], [4.7, 9.5, 4.95], [9.08, 10.49, 4.47], [1.64, 6.95, 1.97], [10.35, 3.37, 4.93], [7.95, 1.91, 4.12], [2.78, 4.6, 1.53], [5.55, 6.88, 5.14], [3.74, 1.62, 6.54], [2.82, 6.89, 5.98], [4.23, 10.82, 2.7]], "Si": [[0.4, 0.86, 1.48], [2.67, 6.08, 1.01], [9.58, 8.14, 0.97], [9.59, 3.88, 9.01], [3.29, 0.42, 7.59], [0.93, 7.83, 4.7], [5.46, 7.25, 1.74], [7.72, 0.37, 4.55], [1.52, 4.96, 9.44], [2.51, 2.36, 5.71], [6.49, 0.13, 9.97], [5.26, 9.86, 3.42], [7.07, 3.05, 3.37], [6.99, 7.44, 5.7], [0.01, 8.23, 7.67], [10.59, 2.63, 6.32], [2.69, 6.91, 7.66]]}}, "density": {"method": "The volume that VASP's r²SCAN+rVV10 gave after the learned potential's quench.", "known_error": "It was 4% from the measured density (root mean square) in 45 oxide glasses and dense films.", "g_per_cm3": 2.59}, "thermal_conductivity": {"method": "Calculated by the harmonic theory of Allen and Feldman, in r²SCAN+rVV10 without spin, by our plane-wave PAW DFT code. That relaxed the cell's atoms again at its volume, to 0.003 eV/Å, and found its force constants by perturbation theory, at 500 eV and Γ. They were interpolated to 4×4×4 wavevectors, with the long-ranged forces of the Born charges. A mode's diffusivity sums its couplings to the others by the heat flux, and we gave that sum's delta function a Gaussian's standard deviation of 1.5 meV, which is four spacings of the lower half of the modes. The modes have Bose–Einstein statistics, and the structure is frozen at every temperature. Anharmonicity, the long free paths of sound waves, any electrons' heat and a film's interfaces are left out.", "known_error": "It usually reads low, and it failed its check on films. For about 55 bulk oxide glasses at room temperature, it gave a median 0.8 of the measured value, and 0.65 to 1.1 for eight in ten. About a quarter of those were measured as diffusivities, which we multiplied by our own heat capacities. For 19 oxide and nitride films the median was 0.8 too, but that range was 0.5 to 1.6, and it predicted the changes between one laboratory's films no better than assuming none. In–Zn and In–Ga–Zn oxides read 0.45 to 0.75, and no oxide of Hf or Zr could be checked. Other temperatures are nearly unchecked, and the cold values can be much lower still, as Si₃N₄'s was at 100 K.", "at_300_k_w_per_m_k": 0.975, "along_x_y_and_z_at_300_k_w_per_m_k": [0.997, 1.05, 0.876], "by_temperature_w_per_m_k": {"100 K": 0.455, "150 K": 0.652, "200 K": 0.794, "250 K": 0.897, "300 K": 0.975, "400 K": 1.08, "500 K": 1.14, "600 K": 1.18}}, "dielectric_response": {"method": "Perturbation theory in r²SCAN+rVV10 by our DFT code, on a shifted 2×2×2 mesh, with the ions' part from the harmonic modes at Γ. One soft mode can dominate that part in a cell.", "known_error": "These weren't themselves checked against measurements. In 356 oxide cells both constants were a median 2% above those of a method in VASP, whose static constant erred by about 25% against measured oxides. That one was 1.6 to 1.8 times too high for five of nine films with much La or Zr, and only 0.4 to 0.6 of the four highest measured constants, those of Nb₂O₅, SrTa₂O₆, LaLuO₃ and a bismuth borate.", "electronic_dielectric_constant": 2.43, "static_dielectric_constant": 5.87, "mean_born_charges_e": {"Al": 2.71, "O": -1.68, "Si": 3.15}}, "run_times": ["r²SCAN+rVV10 relaxation, perturbation theory with a field and Allen–Feldman sums in our DFT code (101 atoms): 476 s on 16 vCPUs (AMD EPYC)."]}